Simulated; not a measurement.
{"film": "amorphous InGaZnO₄", "defect": "an oxygen vacancy", "method": "Plane-wave PAW DFT in VASP 6.6.1, with the potentials In_d, Ga_d_GW, Zn, O and H, at 450 eV, in a periodic amorphous cell of about 72 metal atoms, made self-consistent at the one k-point (¼, ¼, ¼). Each run begins with a rough one in PBEsol, which in a charged cell gives a BRMIX warning, as it starts from neutral atoms. Every run is a single point at a structure that r²SCAN relaxed in our DFT code, in a cell that a learned potential had quenched. A defect's structure is a minimum from a search about one site. It needn't be the lowest there, nor its charge the stable one. The cell has one defect for about 100 O, and a uniform background cancels any charge. Its O are matched to the perfect film's by the least movement, which also names any vacant site, and a distance from the defect is from the nearest of that site and its H. r²SCAN and LAK are meta-GGAs, and HSE06 is a screened hybrid. A shift is a core electron's binding energy, as XPS sees it, less its element's mean in the perfect cell. An initial-state shift has no hole, and is that of the depth of r²SCAN's 1s level, for the metals too. A shift with the hole comes from the cost in total energy of taking an electron from one atom's O 1s, In 3d, Ga 2p or Zn 2p shell and out of the cell, while the valence electrons relax, without spin, and the atoms and the other core electrons are held. That cost less the 1s level's depth is set against its mean over eight O, or two atoms of that metal, drawn at random from the perfect cell, and the difference is added to the initial-state shift. A defect's cell is aligned with the perfect one on the levels of the half of the atoms that lie furthest from the defect. The atoms described are any hydroxyl's O, the nearest metal to any H on metal and, where electrons are trapped, the nearby metal or pair of metals whose spheres gain most s electrons in r²SCAN. Beside an H, those must also match the metals that hold the electrons in our DFT code. If that leaves no O or no metal, the most changed one is added, which is that within 4 Å whose 1s level the defect moves most, up or down. In, Ga and Zn count as bonded to O within 2.65, 2.35 and 2.5 Å, and to H within 2.45, 2.2 and 2.25, and H to O within 1.3.", "film's_making": "The film is modelled by 8 cubic, periodic and stoichiometric cells of 168 atoms, with no surface and no hydrogen of their own. A learned potential cooled each from a melt, at 10 K/ps from 1,900 to 700 K, at no pressure. r²SCAN relaxed the cells to zero pressure, though a cube keeps a shear stress of about 1 GPa, and aged them: it put a vacancy (neutral, and +2) or a proton at each O, or a hydride beside each metal atom, relaxed, undid that and relaxed again, and kept any form that was over 0.04 eV lower with no O–O or metal–metal bond. A wider search can still find lower ones. A sputtered or ALD film isn't made so, and its structure may differ.", "known_errors": "An initial-state shift can have the wrong sign beside a defect: in our first 450 or so defects, r²SCAN's hole added 0.4 to 1.0 eV at a hydroxyl, and took 0.3 to 1.0 eV from a metal with trapped electrons, 0.2 ± 0.1 from a hydride's metal and 0.1 ± 0.2 from an O beside a vacancy. Beside a charged defect that was alone, with no free carriers, the shifts would be roughly 0.2 eV higher for each positive charge and lower for each negative one, which can be 100% of them, and that isn't added. The few drawn atoms leave the zero of the shifts with a hole unsure by about 0.04 eV, or 8% of a shift of 0.5 eV. In five defects' cells, a cutoff of 600 eV or four k-points moved r²SCAN's shifts by at most 0.01 eV, or 2% of their mean size. Between gases, such shifts were within about 5% of those of PySCF with all electrons, though each metal had only two or three gases. No larger cell was tried, and no second code has repeated a film.", "lab_check": "Against hydroxyls' measured O 1s shifts in eight crystalline hydroxides and oxyhydroxides, r²SCAN's were 14% (0.16 eV) off on average, mostly too small, which passes our bar of 25%. LAK's and HSE06's were 12% off. In amorphous InGaZnO₄, ZnGa₂O₄ and ZnAl₂O₄, seven separations of O 1s from a metal's line, less the same in that metal's own oxide, were 92% (0.23 eV) off in r²SCAN, which misses that bar, though the sources themselves scatter by 0.1 to 0.3 eV. The shifts of metal–metal bonds in GaSe and InSe had the right sign and were 33% too small, but are too few for a test. No shift at a vacancy or a hydride was checked.", "series": "XPS shifts: oxygen vacancies in amorphous InGaZnO₄", "cell": {"name": "cell 4, site 92", "atoms_with_no_defect": "In24 Ga24 Zn24 O96", "side_Å": 12.96, "film's_density_g/cm³": 5.84}, "charge": "0", "metals_about_the_vacant_site_in_the_perfect_film": "In3Zn", "atoms_within_4_Å_of_the_defect_or_described_below,_by_their_numbers_in_this_cell,_xyz_in_Å": "the vacant site: 0.00 0.00 0.00; Zn 64: -1.15 0.55 0.90; In 16: 1.52 0.57 -0.11; In 23: -1.24 -0.55 -1.84; In 10: 0.26 -2.16 1.17; O 144: 1.76 -1.80 -0.25; O 166: -2.56 0.62 -0.58; O 152: -1.50 -1.20 2.00; O 146: -1.48 -2.35 -0.34; O 130: 2.26 0.41 -2.30; O 87: 2.08 2.49 -0.59; O 153: 0.05 -1.97 -2.76; O 114: -2.03 1.59 2.26; O 125: 1.36 -1.41 2.83; O 104: -0.85 0.87 -3.23; Ga 35: 1.33 -2.82 -1.78; O 148: 3.33 0.58 1.33; Ga 40: -2.87 -2.24 1.17", "atoms": [{"line": "O 1s of atom 146", "is": "the most changed O within 4 Å", "neighbours_(and_how_many_O_each_metal_has)": "Ga at 1.89 Å (4 O), Ga at 2.05 Å (5 O), In at 2.32 Å (5 O), In at 2.35 Å (5 O)", "from_the_defect_Å": 2.8, "in_the_perfect_film": "Ga at 1.87 Å (4 O), Ga at 2.02 Å (5 O), In at 2.27 Å (6 O), In at 2.45 Å (6 O)", "moved_from_there_Å": 0.11, "initial-state_shift_in_r²SCAN_eV": 0.44, "of_which_the_change_from_the_perfect_film_eV": 0.3, "shift_with_the_hole_eV": {"r²SCAN": 0.24, "LAK": 0.26, "HSE06": 0.25}}, {"line": "In 3d of atom 16", "is": "a metal with a share of the trapped electrons", "neighbours": "O at 2.06, 2.31, 2.31 and 2.38 Å; nearest metal Zn at 2.86 Å", "from_the_defect_Å": 1.63, "in_the_perfect_film": "O at 2.06, 2.09, 2.16, 2.17 and 2.25 Å; nearest metal Zn at 3.03 Å", "moved_from_there_Å": 0.58, "s_electrons_gained_in_r²SCAN": 0.12, "initial-state_shift_in_r²SCAN_eV": 0.68, "of_which_the_change_from_the_perfect_film_eV": 0.41, "shift_with_the_hole_eV": {"r²SCAN": 0.09, "LAK": 0.14, "HSE06": 0.07}}], "other_atoms_within_4_Å": {"columns": "the atom (and its neighbours), its distance from the defect in Å, its initial-state shift in r²SCAN, and the change in that from the perfect film, in eV", "rows": ["Zn 64 (3 O, was 4 O) 1.56 0.83 0.80", "In 23 (5 O, was 6 O) 2.29 0.39 0.42", "In 10 (5 O, was 6 O) 2.47 0.21 0.34", "O 144 (In2GaZn) 2.53 0.45 0.16", "O 166 (In2Zn2) 2.70 0.54 0.18", "O 152 (In2GaZn) 2.77 -0.03 0.29", "O 130 (In3Ga) 3.24 0.16 -0.09", "O 87 (In3) 3.30 -0.68 0.04", "O 153 (In2Ga) 3.39 -0.04 0.12", "O 114 (InZn3) 3.43 -0.13 -0.02", "O 125 (In3) 3.44 -0.39 0.03", "O 104 (In3) 3.45 -0.31 0.12", "Ga 35 (4 O) 3.59 -0.05 0.05", "O 148 (In2Zn2) 3.63 0.49 -0.10", "Ga 40 (5 O) 3.82 0.15 0.13"]}, "initial-state_shifts_in_r²SCAN_of_the_cell's_95_O": {"mean_change_from_the_perfect_film_of_the_11_within_4_Å_eV": 0.09, "greatest_eV": {"here": 1.16, "at_the_same_sites_in_the_perfect_film": 1.13}, "number_over_+0.8_eV": {"here": 1, "at_the_same_sites_in_the_perfect_film": 1}}, "mean_seconds_for_one_hole_on_16_vCPUs,_with_the_last_two_starting_from_r²SCAN's_orbitals": {"the start in PBEsol": 324, "r²SCAN": 548, "LAK": 626, "HSE06": 2839}, "run_times": ["r²SCAN ground state, with core levels and field gradients, in VASP, 2 runs (167 to 168 atoms): 596 to 1,881 s each on 16 vCPUs (Intel Xeon).", "single points with a core hole in r²SCAN, then LAK, then HSE06, in VASP, 2 runs (167 atoms): 4,315 to 4,361 s each on 16 vCPUs (AMD EPYC, Intel Xeon).", "LAK ground state, with core levels and field gradients, in VASP (167 atoms): 903 s on 16 vCPUs (AMD EPYC).", "HSE06 ground state, with core levels and field gradients, in VASP (167 atoms): 2,377 s on 16 vCPUs (AMD EPYC)."]}